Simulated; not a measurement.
{"formula": "Sr2CaWO6", "space_group": "P2_1/c", "property": "electric field gradients and quadrupole couplings", "method": {"name": "r²SCAN", "program": "dft", "known_error": "In our tests on 74 crystals, 83 quadrupole couplings of various elements lay typically 10% from the measured ones, and within 25% four times in five, though small ones can be far off."}, "notes": ["The gradients are for atoms at rest. Vzz is the tensor's principal value of largest size. A coupling is the size of eQVzz/h, for the isotope's tabulated quadrupole moment Q (Stone, IAEA, INDC(NDS)-0833, 2021). A site's number counts its element's sites in the structure's order.", "Spin–orbit coupling is left out, which can move the gradients at and beside W. In our tests it moved some heavy elements' by next to nothing, and Bi's in Bi₂Se₃ by over half.", "We haven't compared a gradient at W with measurement, so the known error doesn't cover it.", "The remaining notes are on the crystal's structure and ground state.", "In a wide-gap oxide of Ti, V, Nb, Ta, Mo or W, the gap in r²SCAN is typically 0 to 15% below the measured edge of absorption, by our tests."], "caution": "Some of these results are doubtful; see the notes after them.", "values": {"sites": {"Sr": {"Vzz_1e21_V_per_m2": -4.49, "asymmetry": 0.18, "isotope": "87Sr", "quadrupole_coupling_size_MHz": 33.1, "highest_NQR_line_MHz": 5.5}, "Ca": {"Vzz_1e21_V_per_m2": 0.6, "asymmetry": 0.69, "isotope": "43Ca", "quadrupole_coupling_size_MHz": 0.59, "highest_NQR_line_MHz": 0.12}, "W": {"Vzz_1e21_V_per_m2": 2.85, "asymmetry": 0.96}, "O1": {"Vzz_1e21_V_per_m2": -0.96, "asymmetry": 0.48, "Vzz_axis": "at 81° to its shortest bond (to W)", "isotope": "17O", "quadrupole_coupling_size_MHz": 0.591, "highest_NQR_line_MHz": 0.17}, "O2": {"Vzz_1e21_V_per_m2": -1.23, "asymmetry": 0.15, "Vzz_axis": "at 85° to its shortest bond (to W)", "isotope": "17O", "quadrupole_coupling_size_MHz": 0.761, "highest_NQR_line_MHz": 0.227}, "O3": {"Vzz_1e21_V_per_m2": -0.67, "asymmetry": 0.8, "Vzz_axis": "at 79° to its shortest bond (to W)", "isotope": "17O", "quadrupole_coupling_size_MHz": 0.415, "highest_NQR_line_MHz": 0.113}}}, "structure": {"cell": {"a": 5.759, "b": 5.876, "c": 10.026, "beta": 125.21}, "sites": [["Sr", "4e", 0.2391, 0.0429, 0.7484], ["Ca", "2a", 0, 0, 0], ["W", "2d", 0.5, 0, 0.5], ["O", "4e", 0.1915, 0.187, 0.4603], ["O", "4e", 0.2695, 0.7322, 0.4524], ["O", "4e", 0.3555, 0.0275, 0.2732]], "relaxed_in": "r²SCAN", "starting_structure": "a measured one from the Crystallography Open Database"}, "ground_state": {"method": "r²SCAN", "program": "dft", "energy_above_hull_meV_per_atom": 0, "magnetic_order": "none"}, "notes_on_the_results": {"notes": ["By Löwdin's projections, O1's p orbital along the axis of Vzz holds 1.67 electrons, and the two across it 1.65 each on average; O2's p orbital along the axis of Vzz holds 1.68 electrons, and the two across it 1.65 each on average; O3's p orbital along the axis of Vzz holds 1.67 electrons, and the two across it 1.65 each on average. These counts move charge from anions to cations, so they compare only between sites with like neighbours, and to about 0.03 electron. So small an imbalance says little about the gradient.", "Where the asymmetry is near 1, Vzz's sign and axis say little."]}, "run_times": {"this_property": ["r²SCAN single point with electric field gradients (20 atoms, 150 k-points): 12 s on 16 vCPUs (Intel Xeon).", "r²SCAN single point (20 atoms, 150 k-points): 7 s on 16 vCPUs (AMD EPYC).", "Together these used 5.1 vCPU-minutes."]}}